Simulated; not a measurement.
{"formula": "SrClF", "space_group": "P4/nmm", "property": "orbital make-up of the electronic states", "method": {"name": "r²SCAN, with Löwdin's projections of the states", "program": "our DFT code", "known_error": "In our tests on 61 crystals, our DFT code and VASP agreed within 0.05 eV on a centre and 1 point on a share nine times in ten, but another choice of orbitals often changes a share by 10 to 60% of itself, and typically moves a centre by 0.1 eV, or by 0.3 for an early metal's d and 0.7 for a metal's p."}, "notes": ["Our DFT code projects the states on free atoms' orbitals, made orthogonal by Löwdin's method, and our own script averages over energy, so counts and shares are approximate.", "A shell's centre is the mean energy of the middle 80% of its filled states, over all its element's atoms, and its marks are the means around their 10% and 90% points. Its count includes its share of the bonds, so a formally empty shell has one too.", "What a shell has below the lowest energy that is counted, as in the 2s bands of N, O and F, is left out, so its count can be short.", "Energies are from the valence-band top, and states are counted down to −12 eV. A shell may have gaps between its marks, so its centre is a mean and needn't be a level. Weight in a distant band can pull a mark far out, and the centre too.", "The shares of the highest filled and the lowest empty state are means over any states that are degenerate with them. Those within 0.3 eV can differ, since a flatter band nearby can outweigh that state.", "The rest of the states lies in shells that aren't named, such as most elements' outer s, or in no orbital, as between the atoms. Most metals' empty p shells aren't projected on, so their neighbours' counts and shares take in part of that weight.", "The empty d shell of Sr is projected on for the shares, and not for the counts.", "The d shell of Sr is wide enough to take in part of the neighbours' states, so its weight in the filled states can be too high.", "The remaining notes are on the crystal's structure and ground state.", "The gap of a halide in r²SCAN is typically 25 to 35% too narrow, by our tests."], "values": {"filled_shells": {"Cl 3p": {"electrons_per_atom": 5.8, "centre_eV": -0.76, "lower_mark_eV": -1.9, "upper_mark_eV": -0.2}, "F 2p": {"electrons_per_atom": 5.8, "centre_eV": -2.43, "lower_mark_eV": -3.0, "upper_mark_eV": -1.6}}, "shares_within_0.3_eV_of_the_valence_band_top_percent": {"Cl 3p": 89, "F 2p": 6, "Sr 4d": 4, "the rest": 1}, "shares_within_0.3_eV_of_the_conduction_band_bottom_percent": {"Sr 4d": 81, "Cl 3p": 1, "the rest": 18}, "shares_of_the_highest_filled_state_percent": {"Cl 3p": 83, "F 2p": 14, "the rest": 3}, "shares_of_the_lowest_empty_state_percent": {"Sr 4d": 81, "the rest": 19}}, "structure": {"origin_choice": 2, "cell": {"a": 4.124, "c": 6.98}, "sites": [["Sr", "2c", 0.25, 0.25, 0.2002], ["Cl", "2c", 0.25, 0.25, 0.6453], ["F", "2a", 0.75, 0.25, 0]], "relaxed_in": "r²SCAN", "starting_structure": "a measured one from the Crystallography Open Database"}, "ground_state": {"method": "r²SCAN", "program": "our DFT code", "energy_above_hull_meV_per_atom": 0, "magnetic_order": "none"}, "run_times": {"this_property": ["Our DFT code, r²SCAN single point with density of states, 2 runs (6 atoms, 144 k-points, 1,568-point k-mesh for the density of states): 14 to 15 s each on 4 vCPUs (AMD EPYC).", "Of these, the runs added for the analysis of the shells (methods run: r²SCAN) used 56 vCPU-seconds.", "Of these, the runs added for the analysis of the band edges (methods run: r²SCAN) used 60 vCPU-seconds.", "A calculation may also rest on runs that weren't added for it."]}}